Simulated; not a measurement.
{"formula": "LaCuHf2N4", "space_group": "Cmcm", "property": "point defect", "of": {"defect": "Ho on La's site"}, "method": {"name": "r²SCAN supercell at one k-point, searched from several starting structures in PBEsol, relaxed in VASP, given its energies by single points in our DFT code, corrected for its size, and set against HSE06's band edges, with the 4f electrons of Ho held in the core, as many as Ho³⁺ has", "program": "VASP 6.6.1 for the supercells' structures, with our DFT code for their energies, our DFT code for the band edges and the permittivity, and pydefect 0.10.1 for the correction", "known_error": "This sort of defect wasn't checked systematically, but donors' levels deeper than 0.1 eV were 0.4 eV from measured ones on average, and anion vacancies' 0.6 eV; any level at which the 4f shell of Ho gains or loses an electron is missing, and so is any charge that needs one; formation energies were 0.5 eV off for Schottky and Frenkel pairs, nearly all in halides, and a like calculation of neutral oxygen vacancies was 0.8 eV off. All those tests but the oxygen vacancies' had VASP's energies for the supercells, and not our DFT code's. The cells weren't relaxed again in our DFT code, which would usually change the energies only slightly."}, "notes": ["Charges from +2 to −2 were calculated, in a supercell of 80 atoms whose images lie 9.9 Å apart. There, at one mean-value k-point, away from Γ, VASP relaxed 17 defect structures with PBEsol, and then, with r²SCAN, the best at each charge that the defect held. A relaxation stops, often at its first step in the second functional, once it is predicted to gain under 4 meV more in the first or 8 meV in the second, and that gain is counted. One that runs out of steps may have up to 50 meV left. The size correction (after Kumagai and Oba) uses a static permittivity of 37 to 90 by axis, from our DFT code's perturbation theory with r²SCAN. That functional gives this crystal a direct gap of only 0.50 eV, so the permittivity is a rough one, from a coarse k-mesh that avoids the points of high symmetry.", "The 4f electrons of Ho are held in the core, so any band edge, level or trapping that they would bring is left out.", "An electron that might trap itself beside it wasn't sought. Only the nearest neighbours are listed, so longer bonds may be left out."], "caution": "Some of these results are doubtful; see the notes after them.", "structure": {"cell": {"a": 3.302, "b": 10.955, "c": 11.208}, "sites": [["La", "4c", 0, 0.1028, 0.25], ["Cu", "4c", 0, 0.8375, 0.25], ["Hf", "8f", 0, 0.3657, 0.0556], ["N", "4a", 0, 0, 0], ["N", "4c", 0, 0.4417, 0.25], ["N", "8f", 0, 0.2634, 0.6051]], "relaxed_in": "r²SCAN", "starting_structure": "a calculated one from the Alexandria database"}, "values": {"host_band_gap_eV": 1.01, "stable_charges": [0], "transition_levels": [], "formation_energy_with_fermi_level_at_valence_band_top_eV": {"0": 0.99}, "formation_energy_with_fermi_level_in_mid_gap_eV": 0.99, "growth_for_these_energies": {"chemical_potentials_from_elements_at_0_K_eV": {"Ho": -4.01, "La": -2.98}, "in_equilibrium_with": ["the phases into which the crystal would decompose, in its place", "solid LaN₂ from OQMD", "solid HoN from the Materials Project", "solid LaN from our own calculations"]}}, "ground_state": {"method": "r²SCAN", "program": "our DFT code", "energy_above_hull_meV_per_atom": 38, "magnetic_order": "none"}, "notes_on_the_results": {"notes": ["Aligned by the mean electrostatic potential, HSE06's valence-band top lies 0.56 eV below r²SCAN's, and its conduction-band bottom level with r²SCAN's, whose gap is 0.45 eV with the supercell's settings. These values leave out spin–orbit coupling, which hardly changes the ground state's gap. Unless it is said below, a deep level stays put while those edges move, so its depth changes by that edge's shift.", "The formation energies and levels are from single points in our DFT code with r²SCAN, at the same k-point, on the structures that VASP relaxed: the perfect cell's and the defect's at a charge of 0. The elements' energies are our DFT code's too, as the chemical potentials are. The structures, the spins and the orbitals that decide which states count are VASP's. So are r²SCAN's own gap and band edges above. Our DFT code holds the 4f electrons of Ho in the core too, with an f projector that was set by agreement with VASP.", "The defect is neutral at every Fermi level, with no level in the gap.", "At a charge of 0, it has 5 N at 2.28 to 2.56 Å and 1 Cu at 2.83 Å, where La had 6 N at 2.42 to 2.74 Å and 1 Cu at 2.91 Å (of which 2 N are now 3.02 Å away), and lies 0.4 Å off the site.", "By these energies the crystal can't form from N₂ at 1000 K and 1 bar (−1.03 eV for N), so, of the growths that its competing phases allow, the one that needs the least of that gas is taken, whether or not it is the best. These energies put the crystal 38 meV per atom above its competing phases of other formulas, so it is taken as level with them, which narrows the chemical potentials' range or fixes them.", "The remaining notes are on the crystal's structure and ground state.", "In r²SCAN, a gap as narrow as this crystal's is often half the real one, or less."]}, "run_times": {"this_property": ["Our DFT code, r²SCAN single point (16 atoms, 48 k-points): 12 s on 4 vCPUs (AMD EPYC).", "Our DFT code, HSE06 single point with band energies (16 atoms, 96 k-points, bands at 2 k-points): 3.9 min on 16 vCPUs (AMD EPYC).", "Our DFT code, r²SCAN single point with band energies (16 atoms, 96 k-points, bands at 4 k-points): 17 s on 4 vCPUs (AMD EPYC).", "Our DFT code, r²SCAN DFPT permittivity and Born charges with their ground state (16 atoms, 40 k-points): 3.6 min on 16 vCPUs (AMD EPYC).", "Our DFT code, r²SCAN DFPT Γ-point phonons with their ground state (16 atoms, 40 k-points): 23 min on 16 vCPUs (AMD EPYC).", "pydefect, finite-size charge corrections, 19 runs: 2 to 4 s each on 4 vCPUs (Intel Xeon), summing to 48 s.", "Our DFT code, r²SCAN single point (80 atoms, 1 k-point): 34 s on 16 vCPUs (Intel Xeon).", "Our DFT code, r²SCAN single point (80 atoms, 1 k-point): 94 s on 4 vCPUs (Intel Xeon).", "Its runs, timed or not, include those on the perfect crystal, and any on an element, but not those behind its hull of competing phases."]}}